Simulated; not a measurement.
{"formula": "C9H21ClF3N3Si", "space_group": "R3c", "property": "refractive index and optical absorption", "method": {"name": "r²SCAN+rVV10 by independent particles, moved to HSE06's gap, without excitons, local fields, phonons or spin–orbit coupling", "program": "dft", "known_error": "In our tests on three crystals of molecules or rare-gas atoms the refractive index was 6 to 9% too high, partly because their relaxed cells are denser than the measured ones."}, "notes": ["The onsets rest on HSE06's gap, which is too narrow in such crystals, and leave out excitons, which lower a real edge and so take back much of that error, or reverse it. In our two tests, that gap lay 0.3 and 0.4 eV above the measured edge of absorption.", "The remaining notes are on the crystal's structure and ground state.", "In a crystal of molecules, the gap in r²SCAN+rVV10 was typically 35 to 45% narrower than by G₀W₀ in our tests."], "values": {"refractive_index_at_long_wavelengths": 1.59, "electronic_permittivity": 2.52, "refractive_index_at_589_nm": 1.6, "refractive_index_at_589_nm_by_polarisation": {"across c": 1.6, "along c": 1.59}, "birefringence_at_long_wavelengths": 0.01, "birefringence_at_589_nm": 0.01, "abbe_number": 67, "onset_of_direct_absorption_at_1_per_μm_eV": 6.73, "onset_above_band_gap_eV": 0.04, "onset_of_direct_absorption_at_10_per_μm_eV": 6.87, "direct_absorption_at_589_nm_per_μm": 0, "efficiency_of_an_ideal_solar_cell_0.5_μm_thick_by_direct_absorption_percent": 0.0}, "structure": {"cell": {"a": 8.667, "c": 28.663}, "sites": [["N", "18b", 0.0736, 0.2056, 0], ["H", "18b", 0.0133, 0.3854, 0.8261], ["H", "18b", 0.0223, 0.4136, 0.3771], ["H", "18b", -0.0024, 0.3817, 0.2151], ["H", "18b", 0.044, 0.3584, 0.2979], ["H", "18b", 0.148, 0.0206, 0.0695], ["H", "18b", 0.1895, 0.3935, 0.9454], ["H", "18b", 0.1659, 0.4804, 0.9998], ["Si", "6a", 0, 0, 0.457], ["C", "18b", 0.094, 0.4203, 0.1868], ["C", "18b", 0.1031, 0.3693, 0.9753], ["C", "18b", 0.1734, 0.4418, 0.7039], ["Cl", "6a", 0, 0, 0.1519], ["F", "18b", 0.1818, 0.0573, 0.4266]], "relaxed_in": "r²SCAN+rVV10", "starting_structure": "a measured one from the Crystallography Open Database"}, "ground_state": {"method": "r²SCAN+rVV10", "program": "dft", "energy_above_hull_meV_per_atom": 133, "magnetic_order": "none"}, "notes_on_the_results": {"notes": ["Every transition is moved up by 0.96 eV, which makes the least direct gap 6.68 eV, as in HSE06. That is also its band gap.", "The transition across r²SCAN+rVV10's least direct gap, at Γ, is weak: its Kane energy 2|p|²/m is 0.10 eV, as a mean over polarisations (0.15 across c and 0.00 along c). That is summed over the 2 transitions within about 0.03 eV of the lowest. The first transition at that point whose mean Kane energy is 1 eV or more lies 0.07 eV higher.", "The polarisations' onsets lie close together: their spread, from where one reaches 1 per μm to where all do, is 0.02 eV.", "Up to 14 eV, the mean ε₂, smoothed by 0.1 eV, has peaks of 0.78 at 7.0 eV, 1.7 at 9.7 eV, 2.2 at 10.5 eV and 3.3 at 13.0 eV."]}, "run_times": {"this_property": ["HSE06 single point with band energies (76 atoms, 16 k-points, bands at 2 k-points): 2.8 min on 16 vCPUs (Intel Xeon).", "r²SCAN+rVV10 single point with independent-particle optics (76 atoms, 36 k-points, 277 bands, k·p interpolation between the k-points): 51 s on 16 vCPUs (Intel Xeon).", "r²SCAN+rVV10 single point with independent-particle optics (76 atoms, 36 k-points, 1 k-point for the optics, 123 empty bands): 38 s on 16 vCPUs (Intel Xeon).", "Together these used 69 vCPU-minutes."]}}